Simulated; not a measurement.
{"step": "Si–H → bare Si + H on a nearby anion", "site": "a dangling bond on Si, backed by two Si and one O", "place": "0.6 Å into the Si from interface 2, the lower (001) face of Si under HfO₂", "stack": "HfO₂ on Si(001)", "series": ["the step X–H → bare X + H on a nearby anion (X is the site's own atom), at the dangling bonds in a stack of HfO₂ on Si(001)"], "model": "The clean cell has 237 atoms and is 10.9 × 10.9 Å in the plane. It repeats 17 Å of Si and 14 Å of amorphous HfO₂, with no vacuum. The cell is a periodic stack of 17 Å of Si(001), at its own r²SCAN lattice in the plane, and 14 Å of amorphous HfO₂, of about 10.0 g/cm³. The channel's two faces have 24 Si–O and 4 Si–H bonds, and 2 Si–Si between their own atoms. The film has just enough oxygen to close every shell. The learned potentials NEP89 and PET-MAD melted the film and cooled it over about 160 ps, with restraints that kept the faces' chosen bonds, the layers and a small dipole, and kept it from crystallising. It was chosen from several such quenches for a clean gap and a weak field in the channel, in r²SCAN. r²SCAN made and undid 24 defects in it, to let it settle, and relaxed its atoms and its period. A real interface has many local structures, and this is only one model.", "method": "Plane-wave PAW DFT in our DFT code, with waves that fade out about a cutoff of 510 eV and end at 561, the one k-point (¼, ¼, ¼) and 0.01 eV of Gaussian smearing. A model of springs sketched routes for this step, with its possible partners and the sides from which they meet. A learned potential followed those, and proposed 3 routes. The meta-GGA r²SCAN took a single point at each one's top, and relaxed the ends of each, with all atoms free in a fixed lattice. It ran a climbing-image nudged elastic band of five inner images on 2 of them, and the one with about the lowest top is given, with a preference for the named bonds and for low ends. The screened hybrid HSE06 then relaxed that route's ends and band again. The values in the double range-separated hybrid HISS are single points on HSE06's structures. The values in the GGA RPBE are single points on r²SCAN's structures. The periodic images of each stage's fitted dipole are removed by this study's own model of layered dielectrics. Every functional's start, top and end were solved with a search for lower electronic states. This is one step at one site of one model, and another mechanism can be lower. The energies have no vibrations, tunnelling or temperature.", "known_errors": "Against 10 measured activation energies of H₂'s reaction with dangling bonds and of the H's loss, with zero-point terms, HSE06 was 0.35 eV off on average (16% of their size). That missed our marks, but beat predicting no change between like cases. The others' mean misses were: HISS 0.36 eV (17%), r²SCAN 0.39 eV (18%). At the Si and Ge of a channel, its barriers counted from H₂ in the gas were on average 0.33 eV too low (21%), and its energies to free an H atom 0.48 eV too high (18%). Some of the measured barriers count from H₂ dissolved in the oxide, which could move that first error by 0.1 eV (6%) either way. Those are all in Si, SiGe, SiC or SiO₂, and no other material's, passivant's or step's energy was checked. In 162 cases drawn at random, a wider search from another seed found a top over 0.1 eV lower in r²SCAN for 11, by up to 1.05 eV (65% of its barrier). In 124 cases, VASP's r²SCAN barrier on the same structures differed by 0.01 eV on average (0.9%).", "notes": ["In r²SCAN the program warned that an end may lie above its minimum, which would make the barrier from it too low."], "conventions": "The reaction energy is the end's less the start's. Each is this route's own local minimum, with the reactants or the products side by side, and their lowest form can lie well under it. Atoms keep their numbers in the clean stack, but for added ones and the site's own H, which follow those, and z runs across the layers. Each near atom is given in one periodic image, so a bond may cross the cell's edge. An IAO charge is an atom's charge in our DFT code's intrinsic atomic orbitals.", "bonds_in_HSE06": {"broken": ["Si4–H238"], "formed": ["O134–H238", "Hf179–O181"]}, "barrier_eV": {"HSE06": 1.57, "HISS": 1.76, "r²SCAN": 1.56, "RPBE": 1.43}, "reverse_barrier_eV": {"HSE06": 0.21, "HISS": 0.25, "r²SCAN": 0.17, "RPBE": 0.14}, "reaction_energy_eV": {"HSE06": 1.36, "HISS": 1.51, "r²SCAN": 1.4, "RPBE": 1.28}, "agreement_of_the_functionals": {"spread_of_the_barrier": "0.33 eV, or 21% of HSE06's barrier", "all_give_the_reaction_energy_one_sign": true}, "paths": {"HSE06": {"distance_along_it_angstrom": [0.0, 0.81, 1.39, 2.15, 2.88, 3.65, 4.46], "uncorrected_energy_eV": [0.0, 0.06, 0.29, 0.63, 1.58, 1.49, 1.4], "lengths_angstrom": {"Si4–H238": [1.49, 1.49, 1.48, 1.48, 1.87, 2.21, 2.37], "O134–H238": [2.97, 2.83, 2.6, 2.02, 1.17, 1.01, 0.99], "Hf179–O181": [2.95, 2.67, 2.51, 2.38, 2.28, 2.27, 2.3]}}, "r²SCAN": {"distance_along_it_angstrom": [0.0, 0.74, 1.37, 2.15, 2.84, 3.6, 4.34], "uncorrected_energy_eV": [0.0, 0.04, 0.28, 0.7, 1.58, 1.52, 1.44], "lengths_angstrom": {"Si4–H238": [1.49, 1.49, 1.48, 1.49, 1.92, 2.19, 2.35], "O134–H238": [2.94, 2.81, 2.57, 1.96, 1.14, 1.03, 1.0], "Hf179–O181": [2.94, 2.68, 2.51, 2.37, 2.28, 2.29, 2.31]}}}, "hydrogen's_vibrations_in_r²SCAN": {"moving_atoms_with_all_others_held": ["H238"], "harmonic_modes_per_cm": {"start": [653, 741, 2127], "top": [327, 937, 1164], "end": [867, 902, 2883]}, "note": "The top's unstable mode needs atoms that are held here, so it isn't among these, and the top's zero-point term keeps a mode too many.", "zero_point_energy_to_add_eV": {"barrier": {"H": -0.068, "D": -0.048}, "reverse_barrier": {"H": -0.138, "D": -0.097}, "reaction_energy": {"H": 0.07, "D": 0.05}}}, "rates": {"about": "Estimates as (kT/h) exp(−barrier/kT), with any zero-point term above, and with no entropy or tunnelling. They are for atoms that already lie as at that end, so the supply of a reactant isn't in them. A barrier under 0.15 eV has none, nor has a path with no top between its ends, or an end that is held or that lies over a dip. The isotope ratio is from the harmonic partition functions of the modes above. An error of 0.1 eV is a factor of 18 at 125 °C, and of 6 at 400 °C.", "forward at 125 °C": {"log10_per_second": {"HSE06": -6.1, "HISS": -8.5, "r²SCAN": -6.0, "RPBE": -4.3}, "spread_in_decades": 4.2, "rate_over_that_with_D_for_every_moving_H": 1.6}, "forward at 400 °C": {"log10_per_second": {"HSE06": 1.9, "HISS": 0.5, "r²SCAN": 2.0, "RPBE": 2.9}, "spread_in_decades": 2.4, "rate_over_that_with_D_for_every_moving_H": 1.3}}, "electrons_in_HSE06": {"gap of Si, eV": 1.13, "start": {"iao_charges": {"H238": -0.12, "Si4": 0.69, "O134": -0.78}}, "top": {"iao_charges": {"H238": 0.21, "Si4": 0.32, "O134": -0.77}, "localised orbitals over the valence edge of Si": [{"eV": -0.12, "spin": "both", "filling": 1.0, "largest_shares": {"Si4": 0.21, "H238": 0.16, "Si11": 0.1, "O134": 0.07}}]}, "end": {"iao_charges": {"H238": 0.33, "Si4": 0.17, "O134": -0.79}, "localised orbitals over the valence edge of Si": [{"eV": 0.15, "spin": "both", "filling": 1.0, "largest_shares": {"Si4": 0.33, "Si11": 0.1, "H238": 0.1, "Si12": 0.07}}]}}, "ends_in_HSE06": {"start": [{"atom": "H238", "bonds_angstrom": {"Si4": 1.488}}, {"atom": "Si4", "bonds_angstrom": {"H238": 1.488, "O117": 1.635, "Si11": 2.318, "Si12": 2.326}, "bond_angles_degrees": [102.2, 105.4, 110.3, 110.8, 111.8, 115.7]}, {"atom": "O134", "bonds_angstrom": {"Hf179": 2.023, "Hf174": 2.135, "Hf143": 2.179}, "bond_angles_degrees": [100.2, 106.5, 134.6]}], "end": [{"atom": "H238", "bonds_angstrom": {"O134": 0.993}}, {"atom": "Si4", "bonds_angstrom": {"O117": 1.691, "Si11": 2.366, "Si12": 2.385}, "bond_angles_degrees": [94.1, 98.0, 101.5]}, {"atom": "O134", "bonds_angstrom": {"H238": 0.993, "Hf179": 2.185, "Hf143": 2.369, "Hf174": 2.426}, "bond_angles_degrees": [96.2, 98.9, 100.4, 111.4, 114.2, 133.6]}]}, "near_atoms_in_HSE06_angstrom": {"start": {"H238": [0.58, 0.69, 0.53], "O134": [-0.86, -0.96, -1.48], "Si4": [-0.08, 1.37, 1.68], "Hf179": [0.26, 0.34, -2.55], "O202": [-0.43, 2.14, -1.68], "O117": [-1.13, 2.5, 1.15], "Hf143": [0.44, -2.7, -1.5], "Si11": [-1.33, -0.11, 2.95], "O121": [-3.18, -1.21, 0.25], "O181": [2.31, 2.14, -1.41], "O125": [3.3, -1.47, 0.15], "O197": [1.61, -1.04, -1.99], "O118": [-1.28, -2.72, 1.27], "Si3": [-2.49, -1.67, 1.63], "O155": [-1.53, -3.34, -1.58], "Hf174": [-2.86, -1.69, -1.64], "Si12": [1.46, 2.65, 2.86], "O120": [0.69, -3.88, 0.09], "O198": [-0.67, -0.65, -4.12], "O196": [-3.06, -0.32, -3.15], "Si1": [-2.3, 3.62, 1.38], "O161": [0.44, -3.62, -3.32], "O187": [-3.18, -2.92, -3.31]}, "top, those over 0.1 Å from the start": {"H238": [0.0, 0.0, 0.0], "O134": [-0.07, -0.67, -0.96], "Si4": [-0.16, 1.2, 1.43], "Hf179": [0.6, 0.49, -2.5], "O117": [-1.26, 2.42, 1.11], "Hf143": [0.59, -2.64, -1.41], "O121": [-3.09, -1.11, 0.23], "O181": [2.14, 1.92, -1.61], "O125": [2.97, -1.44, 0.06], "O197": [1.78, -1.29, -2.5], "O118": [-1.37, -2.79, 1.27], "O155": [-1.44, -2.94, -1.68], "Hf174": [-3.16, -1.7, -1.64], "Si12": [1.3, 2.51, 2.76], "O198": [-0.57, -0.54, -3.98], "O196": [-3.02, -0.31, -3.06], "O161": [0.49, -3.68, -3.22], "O187": [-3.24, -3.01, -3.26]}, "end, those over 0.1 Å from the start": {"H238": [-0.64, -0.31, -0.4], "O134": [-0.77, -0.74, -1.29], "Si4": [-0.09, 1.21, 1.33], "Hf179": [0.53, 0.55, -2.47], "O202": [-0.47, 2.25, -1.67], "O117": [-1.22, 2.45, 1.12], "Hf143": [0.54, -2.7, -1.51], "O181": [2.13, 1.98, -1.62], "O155": [-1.46, -3.13, -1.66], "Hf174": [-2.99, -1.65, -1.63], "Si12": [1.31, 2.5, 2.76], "O198": [-0.59, -0.6, -4.0]}}, "other_routes_in_r²SCAN": ["Its top lies 0.20 eV over the given one's.", "Its end relaxed to the start's bonds, or most of the way."], "run_times": ["r²SCAN relaxation in our DFT code (237 atoms): 120 s on 16 vCPUs (AMD EPYC).", "r²SCAN single point with a search for lower states in our DFT code, 4 runs (237 atoms): 243 to 508 s each on 16 vCPUs (AMD EPYC, Intel Xeon, Intel Xeon 6975P-C).", "sketches of the reaction's routes from a model of springs: 5 s on 2 vCPUs (AMD EPYC).", "searches for saddles and their ends with a learned potential, and not DFT (237 atoms): 18 s on one shared H100.", "r²SCAN single point in our DFT code, 3 runs (237 atoms): 61 to 108 s each on 16 vCPUs (AMD EPYC, Intel Xeon).", "r²SCAN relaxation of a reaction's end in our DFT code, 6 runs (237 atoms): 117 to 671 s each on 16 vCPUs (AMD EPYC, Intel Xeon).", "r²SCAN elastic band in our DFT code, 2 runs (237 atoms): 1,395 to 1,423 s each on 16 vCPUs (AMD EPYC, Intel Xeon).", "HSE06 relaxation in our DFT code (237 atoms): 712 s on 16 vCPUs (AMD EPYC).", "HSE06 single point with a search for lower states in our DFT code, 4 runs (237 atoms): 1,194 to 1,792 s each on 32 vCPUs (AMD EPYC, Intel Xeon).", "HSE06 relaxation of a reaction's end in our DFT code, 2 runs (237 atoms): 1,032 to 1,670 s each on 16 vCPUs (Intel Xeon).", "HSE06 elastic band in our DFT code (237 atoms): 3,006 s on 32 vCPUs (AMD EPYC).", "HISS single point with a search for lower states in our DFT code, 4 runs (237 atoms): 1,273 to 2,461 s each on 32 vCPUs (AMD EPYC, Intel Xeon).", "RPBE single point with a search for lower states in our DFT code, 4 runs (237 atoms): 119 to 220 s each on 16 vCPUs (AMD EPYC, Intel Xeon 6975P-C).", "r²SCAN displacements of hydrogen in our DFT code, 3 runs (237 atoms): 269 to 618 s each on 16 vCPUs (AMD EPYC, Intel Xeon)."]}